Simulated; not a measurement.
{"formula": "C18H18N8NiO2", "space_group": "P-1", "property": "effective masses", "method": {"name": "r²SCAN+rVV10 without spin–orbit coupling or phonons, as the bare bands' conductivity masses, averaged over each edge's carriers at 300 K", "program": "The DFT code and BoltzTraP2 26.3.1"}, "notes": ["A carrier's mass is the harmonic mean over directions.", "The distance to the next band is the least at one k-point, among the states within 0.1 eV of the edge.", "A density-of-states mass is that of one band with both spins which would hold as many carriers.", "The moments are held in their order, which a real crystal may have lost at 300 K. Another order, even of nearly the same energy, can halve or double a heavy mass.", "Values are capped at 50 mₑ. A heavier mass is only rough, and the interpolation's noise can make it far too light.", "Coordinates of k are in the reciprocal axes of the conventional cell.", "The remaining notes are on the crystal's structure and ground state.", "Without a U, the gap in r²SCAN+rVV10 of a compound with moments on an open d shell can be several times too narrow.", "r²SCAN+rVV10 can choose the wrong magnetic order, or give one to a crystal that really has none."], "caution": "Some of these results are doubtful; see the notes after them.", "values": {"electron_mass_mₑ": 10, "electron_masses_by_direction_mₑ": {"at 2° from c": 4.9, "at 7° from [1−10]": 17, "at 20° from the normal to the bc plane": 28}, "electron_density_of_states_mass_mₑ": 8.0, "effective_density_of_conduction_states_at_300_K_per_cm3": 5.6e+20, "conduction_bottom_at": "zone-boundary point k = (−0.5, 0.5, 0.5)", "distance_to_the_next_conduction_band_of_its_spin_eV": 0.0, "distance_to_the_conduction_bottom_of_the_other_spin_eV": 0.02, "hole_mass_mₑ": 22, "hole_masses_by_direction_mₑ": {"at 20° from [101]": 12, "at 17° from a": 24, "at 7° from the normal to the ac plane": "over 50"}, "hole_density_of_states_mass_mₑ": 8.4, "effective_density_of_valence_states_at_300_K_per_cm3": 6.1e+20, "valence_top_at": "zone-boundary point k = (0.5, −0.5, 0)", "distance_to_the_next_valence_band_of_its_spin_eV": 0.37, "distance_to_the_valence_top_of_the_other_spin_eV": 0.38}, "structure": {"cell": {"a": 7.985, "b": 8.918, "c": 8.279, "alpha": 105.8, "beta": 105.05, "gamma": 116.96}, "sites": [["Ni", "1a", 0, 0, 0], ["C", "2i", 0.0915, 0.3723, 0.3148], ["C", "2i", 0.1036, 0.9134, 0.3378], ["C", "2i", 0.1125, 0.7157, 0.8555], ["C", "2i", 0.2746, 0.4181, 0.2718], ["C", "2i", 0.3287, 0.923, 0.5841], ["C", "2i", 0.3944, 0.5035, 0.8132], ["C", "2i", 0.3833, 0.3568, 0.6864], ["C", "2i", 0.4265, 0.3162, 0.1059], ["C", "2i", 0.4497, 0.6033, 0.3565], ["O", "2i", 0.1913, 0.9065, 0.9693], ["N", "2i", 0.0375, 0.9649, 0.2381], ["N", "2i", 0.1507, 0.8392, 0.4398], ["N", "2i", 0.2643, 0.2765, 0.1472], ["N", "2i", 0.4811, 0.9803, 0.7152], ["H", "2i", 0.0665, 0.2743, 0.3759], ["H", "2i", 0.1266, 0.5018, 0.4187], ["H", "2i", 0.0892, 0.6362, 0.9376], ["H", "2i", 0.2283, 0.7145, 0.8088], ["H", "2i", 0.2466, 0.2138, 0.6231], ["H", "2i", 0.2686, 0.4782, 0.8527], ["H", "2i", 0.3089, 0.9528, 0.0898], ["H", "2i", 0.4539, 0.7142, 0.4567], ["H", "2i", 0.4076, 0.1978, 0.0015]], "relaxed_in": "r²SCAN+rVV10", "starting_structure": "a measured one from the Crystallography Open Database"}, "ground_state": {"method": "r²SCAN+rVV10", "program": "dft", "energy_above_hull_meV_per_atom": 233, "magnetic_order": "ferromagnetic", "kind_of_order_is_decided_in_this_method": false}, "notes_on_the_results": {"notes": ["Holes, whose edge lies at the zone-boundary point k = (0.5, −0.5, 0): 11.9 mₑ at 20° from [101], 24.5 at 17° from a and 76 at 7° from the normal to the ac plane, with a harmonic mean of 21.7. Their density-of-states mass, that of one band with both spins which would hold as many carriers as all their valleys do, is 8.41 mₑ. At the edge's own wavevector, the next band of its spin lies 0.50 eV lower. Among the states within 0.1 eV of the edge, that vertical distance falls to about 0.37 eV. The other spin's edge lies about 0.38 eV lower.", "HSE06 puts the valence top at zone-boundary point k = (0, 0.5, 0), so the holes' masses may differ from these.", "The remaining notes are on the crystal's structure and ground state.", "Its volume ends 8% smaller and its cell's c ends 7% shorter than in the measured structure from which it began. The calculation leaves out thermal and zero-point expansion.", "The magnetic order is undecided, since the lowest states are too close to rank with confidence. The spins lie 8.0 Å or more apart and hardly couple, so they would be paramagnetic at all but the lowest temperatures."], "on_the_method": {"known_error": "We have no test on magnets or on crystals of molecules or on bands as narrow as its electrons' and holes', whose masses depend strongly on the functional, and whose real carriers often hop as small polarons."}}, "run_times": {"this_property": ["r²SCAN+rVV10 single point with band energies, 5 runs (47 atoms, 120 k-points, spin-polarised): from 36 s (bands at 76 k-points) to 3.4 min (bands at 302 k-points) on 16 vCPUs, summing to 9.7 min.", "BoltzTraP2, band interpolation and Boltzmann transport (47 atoms, 9 bands, 338 irreducible k-points): 4 s on 4 vCPUs (AMD EPYC).", "Together these used 2.6 vCPU-hours."]}}